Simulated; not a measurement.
{"material": "amorphous Ge₁₂Sb₁₁Te₅₀Se₂₇", "family": "selector and phase-change alloys", "design": {"base": "Te", "second": "Sb", "second_percent": 11, "third": "Se", "third_percent": 27, "fourth": "Ge", "fourth_percent": 12}, "nominal_atomic_percent": {"Ge": 12.0, "Sb": 11.0, "Se": 27.0, "Te": 50.0}, "method": "One cell of this glass, which learned potentials quenched from the melt and DFT then relaxed. One cell's values scatter about the glass's. The melts were cooled under a load, which was chosen to bring six trial glasses near their measured densities. So fast a quench leaves more disorder than a real glass has, and the composition may really crystallise or unmix. VASP then calculated the cells in r²SCAN+rVV10 at one k-point, without spin. A cell counts as relaxed if no force is over 0.15 eV/Å. A learned potential proposes how the ions follow a strain or a field, and directions in which it slides are pinned. That can leave one cell's modulus a fifth too high. The moduli are Voigt's averages, an upper bound. Neighbours are counted within 0.4 Å of the sum of their covalent radii but not across four-membered rings, and their means are over the atoms. The mean bond length averages each kind of bond's median. The formation energy is from the elements' crystals and molecules, whose runs had their own cutoff and k-meshes, with no correction. The electrons' responses are plain r²SCAN's. The spectrum is of independent electrons on a finer mesh, with the empty bands raised by HSE06's shift. Tauc's line is fitted where α is 100,000 to 400,000 per cm. The index is at 1550 nm, from that spectrum alone. The index leaves out the defects' absorption, below the Tauc gap or under 0.25 eV in r²SCAN. A nearly gapless cell's index can be a fifth from the others'.", "check_against_measurements": {"summary": "Against measurements on chalcogenide films and glasses, this method's mean error, and its root-mean-square error in a change, were: density 3% low and 4% (32 cases, and 1 with no value); Young's modulus 14% low and 20% (32 cases); index 7% high and 11% (18 cases); dielectric constant κ 4% high and 24% (8 cases, and 2 with no value); Tauc gap 22% low and 29% (27 cases). Over amorphous materials of all sorts, they were 1% high and 2% for 50 bond lengths, and 1% high and 13% for 53 coordination numbers. Between like materials the Tauc gap did no better than predicting no change. There were too few cases to judge dielectric constant κ. No formation energy or thermal conductivity was compared.", "properties": {"density": {"bar": "met", "least_change_taken_as_resolved": "10%"}, "Young's modulus": {"bar": "missed, with an error in a change of 20%, against a bar of 13% and 44% for predicting no change", "least_change_taken_as_resolved": "22%"}, "refractive index": {"bar": "missed, with an error in a change of 11%, against a bar of 3.5% and 22% for predicting no change", "least_change_taken_as_resolved": "13%"}, "mean bond length": {"bar": "missed, with an error in a change of 2.7% among films, against a bar of 2% and 22% for predicting no change", "least_change_taken_as_resolved": "4%"}, "mean coordination number": {"bar": "missed, with an error in a change of 13% (15% among films), against a bar of 10% and 69% for predicting no change", "least_change_taken_as_resolved": "17%"}}, "failed": {"Tauc gap, between like materials": "an error in a change of 29%, against a bar of 9% and 24% for predicting no change"}}, "atoms_in_the_cell": {"Ge": 12, "Sb": 10, "Se": 27, "Te": 49}, "density_g_per_cm3": 5.272, "youngs_modulus_gpa": 20.092, "mean_coordination": 2.531, "mean_bond_length_angstrom": 2.672, "formation_energy_ev_per_atom": -0.029, "bulk_modulus_gpa": 14.965, "shear_modulus_gpa": 7.872, "failures": [], "structure_from_the_learned_potential": {"cubic_cell_side_angstrom": 14.807, "positions_angstrom": {"Ge": [[3.38, 6.581, 13.78], [6.884, 6.852, 12.999], [7.366, 0.515, 13.481], [4.547, 0.037, 4.818], [5.311, 11.91, 2.851], [12.903, 12.952, 4.267], [11.418, 4.789, 6.15], [6.84, 1.361, 9.797], [2.607, 9.444, 1.224], [14.457, 0.471, 1.89], [3.966, 0.834, 7.806], [14.267, 11.411, 1.046]], "Sb": [[10.752, 3.731, 12.789], [5.072, 3.242, 13.684], [1.233, 3.418, 14.669], [6.821, 2.63, 5.315], [6.396, 9.532, 0.425], [3.455, 14.562, 11.43], [10.197, 8.3, 12.775], [1.026, 11.848, 12.344], [13.913, 0.108, 10.322], [13.468, 8.08, 1.741]], "Se": [[1.103, 14.417, 12.699], [0.031, 14.297, 4.029], [1.844, 11.689, 1.035], [3.661, 8.981, 13.886], [7.549, 2.326, 11.872], [2.255, 14.593, 9.072], [13.295, 10.832, 3.16], [1.073, 6.336, 13.204], [6.158, 13.932, 9.958], [12.868, 2.217, 2.168], [5.736, 12.233, 0.571], [13.914, 9.532, 14.422], [3.414, 13.221, 3.515], [1.822, 1.28, 1.356], [6.702, 6.671, 0.491], [4.851, 6.005, 11.976], [2.975, 1.573, 5.773], [8.688, 1.67, 8.308], [10.851, 13.726, 3.319], [4.972, 2.636, 9.028], [8.775, 5.858, 11.956], [1.358, 7.618, 1.944], [6.027, 1.118, 3.35], [5.558, 14.11, 6.858], [5.241, 0.76, 14.539], [2.747, 2.873, 12.539], [3.588, 11.936, 11.742]], "Te": [[9.901, 0.15, 5.345], [9.243, 12.237, 14.429], [9.006, 5.458, 7.293], [7.327, 9.797, 7.747], [8.442, 6.259, 4.281], [3.889, 10.053, 6.12], [10.438, 11.112, 9.929], [10.132, 13.829, 9.317], [11.51, 6.965, 4.476], [13.195, 2.209, 13.564], [0.272, 8.495, 6.138], [14.612, 5.648, 4.489], [11.266, 11.269, 12.835], [9.791, 11.111, 7.074], [1.486, 10.693, 4.968], [13.242, 13.637, 0.191], [9.501, 2.715, 4.344], [4.666, 9.278, 2.876], [12.386, 9.244, 6.091], [12.79, 12.317, 6.769], [7.534, 13.035, 12.246], [12.414, 6.082, 13.07], [12.003, 8.052, 9.912], [7.368, 9.34, 12.249], [10.358, 3.594, 9.045], [8.243, 7.753, 9.353], [0.997, 6.075, 10.653], [2.716, 5.228, 7.5], [7.351, 12.1, 4.404], [3.804, 8.748, 10.012], [5.912, 5.007, 4.094], [7.76, 9.184, 4.631], [14.697, 8.715, 10.216], [13.156, 5.417, 0.884], [13.805, 2.965, 4.564], [4.816, 6.892, 8.281], [14.516, 11.905, 9.877], [11.31, 0.124, 11.525], [8.891, 9.972, 2.066], [14.572, 3.117, 7.747], [13.019, 0.808, 7.665], [10.259, 7.844, 0.848], [14.204, 2.94, 11.058], [12.908, 5.472, 8.393], [9.431, 0.798, 0.27], [3.632, 4.861, 0.982], [2.639, 5.593, 4.768], [3.602, 11.166, 8.603], [9.297, 3.582, 0.385]]}}, "structure_relaxed_by_dft": {"cubic_cell_side_angstrom": 14.887, "positions_angstrom": {"Ge": [[3.309, 6.694, 13.668], [6.821, 7.002, 12.923], [7.54, 0.588, 13.481], [4.593, 14.803, 4.944], [5.362, 11.935, 2.876], [13.096, 13.101, 4.476], [11.999, 4.418, 5.345], [6.725, 1.284, 9.914], [2.665, 9.334, 1.128], [14.568, 0.487, 2.128], [3.898, 0.72, 7.925], [14.316, 11.383, 1.384]], "Sb": [[11.106, 3.722, 12.816], [5.009, 3.282, 13.568], [1.197, 3.517, 0.042], [6.705, 2.89, 5.036], [6.438, 9.754, 0.321], [3.383, 14.591, 11.495], [10.191, 8.258, 12.754], [1.283, 11.65, 12.545], [13.973, 0.015, 10.445], [12.611, 8.154, 2.101]], "Se": [[1.041, 14.227, 12.801], [0.141, 14.46, 4.275], [1.816, 11.581, 1.111], [3.73, 9.062, 13.832], [7.823, 2.293, 11.768], [2.168, 14.488, 9.103], [13.479, 10.901, 3.587], [0.972, 6.475, 13.165], [6.095, 13.932, 10.188], [12.836, 2.103, 2.371], [5.893, 12.451, 0.658], [13.559, 9.641, 0.023], [3.445, 13.2, 3.609], [1.793, 1.353, 1.474], [6.752, 6.885, 0.349], [4.818, 6.078, 11.893], [3.021, 1.498, 5.84], [8.14, 1.605, 8.015], [11.066, 13.872, 3.438], [4.715, 2.483, 9.343], [8.704, 5.891, 11.99], [1.41, 7.459, 1.453], [6.099, 0.94, 3.445], [5.559, 14.112, 7.021], [5.414, 0.873, 14.536], [2.557, 2.806, 12.783], [3.786, 12.022, 11.928]], "Te": [[9.926, 0.156, 5.389], [9.486, 12.322, 14.52], [8.728, 5.538, 7.479], [7.513, 9.966, 7.89], [8.541, 6.197, 4.048], [4.125, 10.069, 6.125], [10.616, 11.381, 10.105], [10.248, 14.176, 9.656], [11.45, 6.907, 4.857], [13.503, 2.277, 13.613], [0.363, 8.756, 6.779], [0.042, 6.864, 4.718], [11.493, 11.283, 12.844], [9.833, 11.361, 7.117], [1.617, 10.702, 5.219], [13.395, 13.659, 0.501], [9.696, 2.759, 4.465], [4.745, 9.296, 2.768], [12.345, 9.791, 6.727], [12.96, 12.562, 7.029], [7.717, 13.092, 12.413], [12.465, 6.205, 13.314], [10.97, 8.144, 9.854], [7.372, 9.467, 12.192], [9.966, 3.344, 8.599], [8.192, 7.652, 9.502], [0.649, 6.465, 10.609], [3.27, 5.273, 6.882], [7.414, 12.027, 4.467], [3.996, 8.718, 9.964], [6.507, 4.586, 2.881], [7.815, 9.072, 4.657], [13.99, 8.781, 10.774], [13.089, 5.542, 1.149], [14.145, 3.868, 3.771], [5.074, 6.958, 8.133], [0.277, 11.144, 9.874], [11.564, 0.173, 11.96], [8.852, 9.984, 2.131], [14.754, 2.762, 7.767], [12.54, 0.753, 8.041], [9.989, 7.651, 1.014], [14.424, 2.786, 10.895], [13.023, 4.882, 7.786], [9.562, 0.807, 0.258], [3.793, 4.996, 0.776], [2.779, 6.349, 4.38], [4.065, 11.173, 8.609], [9.481, 3.609, 0.241]]}}, "run_times": ["melt and quench on a learned NEP in LAMMPS, and an anneal on PET-MAD-S 1.6, 6 runs (96 to 102 atoms): 849 to 1,585 s each on 4 vCPUs (AMD EPYC).", "r²SCAN+rVV10 relaxation in VASP, 6 runs (96 to 102 atoms): 719 to 2,515 s each on 16 vCPUs (AMD EPYC, Intel Xeon).", "r²SCAN response to a field in VASP, 2 runs (96 to 102 atoms): 2,792 to 3,506 s each on 16 vCPUs (AMD EPYC, Intel Xeon).", "r²SCAN+rVV10 force constants in VASP, 2 runs (96 to 102 atoms): 700 to 731 s each on 16 vCPUs (AMD EPYC, Intel Xeon).", "r²SCAN+rVV10 elastic constants in VASP, 6 runs (96 to 102 atoms): 1,008 to 1,611 s each on 16 vCPUs (AMD EPYC, Intel Xeon).", "HSE06 levels in VASP, 4 runs (96 to 102 atoms): 191 to 362 s each on 16 vCPUs (AMD EPYC, Intel Xeon).", "r²SCAN optical spectrum in VASP, 4 runs (96 to 102 atoms): 758 to 1,196 s each on 16 vCPUs (AMD EPYC).", "r²SCAN response to a field in VASP, with no result, 2 runs: 133 to 227 s each on 16 vCPUs (AMD EPYC)."]}